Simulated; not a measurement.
{"formula": "Sr2Cu2ZnO2S2", "space_group": "I4/mmm", "property": "electric field gradients and quadrupole couplings", "method": {"name": "r²SCAN", "program": "dft", "known_error": "In our tests on 74 crystals, 83 quadrupole couplings of various elements lay typically 10% from the measured ones, and within 25% four times in five, though small ones can be far off."}, "notes": ["The gradients are for atoms at rest. Vzz is the tensor's principal value of largest size. A coupling is the size of eQVzz/h, for the isotope's tabulated quadrupole moment Q (Stone, IAEA, INDC(NDS)-0833, 2021).", "The remaining notes are on the crystal's structure and ground state.", "r²SCAN puts Cu's and Ag's filled d levels too high, so such a compound's gap is typically 0.6 to 1.1 eV too narrow, and can close."], "structure": {"cell": {"a": 3.99, "c": 17.774}, "sites": [["Sr", "4e", 0, 0, 0.4082], ["Cu", "4d", 0, 0.5, 0.25], ["Zn", "2a", 0, 0, 0], ["O", "4c", 0, 0.5, 0], ["S", "4e", 0, 0, 0.1737]], "relaxed_in": "r²SCAN", "starting_structure": "a calculated one from the Materials Project"}, "values": {"sites": {"Sr": {"Vzz_1e21_V_per_m2": -0.018, "asymmetry": 0.0, "isotope": "87Sr", "quadrupole_coupling_size_MHz": 0.129, "highest_NQR_line_MHz": 0.022}, "Cu": {"Vzz_1e21_V_per_m2": 0.64, "asymmetry": 0.0, "Vzz_axis": "along c", "isotope": "63Cu", "quadrupole_coupling_size_MHz": 3.38, "highest_NQR_line_MHz": 1.69}, "Zn": {"Vzz_1e21_V_per_m2": 17.1, "asymmetry": 0.0, "isotope": "67Zn", "quadrupole_coupling_size_MHz": 50.4, "highest_NQR_line_MHz": 15.1}, "O": {"Vzz_1e21_V_per_m2": 5.68, "asymmetry": 0.76, "isotope": "17O", "quadrupole_coupling_size_MHz": 3.51, "highest_NQR_line_MHz": 0.968}, "S": {"Vzz_1e21_V_per_m2": 0.45, "asymmetry": 0.0, "isotope": "33S", "quadrupole_coupling_size_MHz": 0.756, "highest_NQR_line_MHz": 0.378}}}, "ground_state": {"method": "r²SCAN", "program": "dft", "energy_above_hull_meV_per_atom": 76, "magnetic_order": "none"}, "notes_on_the_results": {"notes": ["By Löwdin's projections, Cu's d orbitals hold 9.83 electrons, and dxy + dx²−y² − (dxz + dyz)/2 − dz² is 0.00, with z along the axis of Vzz. These counts move charge from anions to cations, so they compare only between sites with like neighbours, and to about 0.03 electron. A positive imbalance makes Vzz more positive, but uneven p orbitals, which aren't counted, often outweigh it."]}, "run_times": {"this_property": ["r²SCAN single point with electric field gradients (9 atoms, 400 k-points): 12 s on 4 vCPUs (AMD EPYC).", "r²SCAN single point (9 atoms, 400 k-points): 10 s on 4 vCPUs (AMD EPYC).", "Together these used 88 vCPU-seconds."]}}